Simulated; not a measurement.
{"formula": "MnPt3O6", "space_group": "Cmmm", "property": "lattice thermal conductivity", "of": {"temperature_K": 300}, "method": {"name": "the phonons' Boltzmann equation with three-phonon, four-phonon and isotope scattering but none by spins, and wave-like tunnelling between branches, on forces from r²SCAN+U", "program": "The DFT code, phono3py 4.13 and FourPhonon 1.3, with our own scripts for the force constants", "known_error": "In our test of r²SCAN near 300 K on 44 crystals that are bonded in three dimensions, it lay typically 13% above single crystals' measured values and 50% above polycrystals', and one in ten was off by a factor of 2. None of those was a metal or a magnet, or held hydrogen."}, "notes": ["The crystal is taken as perfectly ordered, and any mixing of its elements on one kind of site, as in a solid solution, would usually lower the conductivity, and greatly if their masses differ widely.", "The conductivity is a mean over directions, for the perfect lattice as it is at 0 K, whether or not that survives to this temperature.", "The force constants were fitted to the forces in 64 randomly displaced supercells, with Born charges found by perturbation theory with PBEsol+U, on the crystal as relaxed in that, with a U of 3.9 eV on Mn.", "The forces are those of the antiferromagnetic state that was calculated, at 0 K. Heat that the spins carry is left out, and so is their scattering of phonons. That scattering would lower the lattice's part, above all where the spins are disordered. In our test at 300 K, MnF₂, MnO and MnTe, and NiO and Fe₂O₃ with a U, came out at 0.7 to 1.4 times their measured conductivities, but Cr₂O₃ at 3.4 times.", "The strongest bonds set the cubic forces' share, which says little of a loosely held atom.", "The carriers' medians are weighted by the heat that each mode carries, and that of the free path needn't be the product of the other two. These medians follow whichever modes still carry the heat, so more scattering can raise them.", "Branches are counted from the lowest at each wavevector.", "The phonons' mesh has 910 wavevectors, and a listed mode's share of the heat is that of all its equivalent wavevectors together. The modes nearest Γ also stand for the longer waves that the mesh misses, so their shares, and those of the lowest frequencies, depend on the mesh.", "Tunnelling between branches is in the conductivity, and is left out of the shares of the heat and of the medians.", "The grains' walls are taken to scatter every phonon. The values by axis within one grain have the bulk crystal's tunnelling.", "An element's sites are numbered in the order in which the structure lists them.", "The heat capacity and the diffusivity too are the vibrations' alone.", "Wavevectors q are in the reciprocal axes of the conventional cell. After ≡ comes the shortest equivalent one.", "The values leave out spin–orbit coupling.", "The remaining notes are on the crystal's structure and ground state.", "In our tests on oxides of divalent Mn or Ni, the gap in r²SCAN with a U was mostly too narrow, by up to 1.8 eV.", "r²SCAN+U can choose the wrong magnetic order, or give one to a crystal that really has none."], "values": {"conductivity_W_per_m_K": 32, "conductivity_by_axis_W_per_m_K": {"a": 31, "b": 23, "c": 41}, "isotopically_pure_conductivity_W_per_m_K": 32, "conductivity_in_100_nm_grains_W_per_m_K": 14, "conductivity_by_axis_within_one_100_nm_grain_W_per_m_K": {"a": 12, "b": 10, "c": 20}, "frequency_below_which_heat_is_carried_in_100_nm_grains_cm-1": {"50%": 108, "90%": 239}, "percent_of_heat_by_the_lowest_three_branches_in_100_nm_grains": 56, "lattice_thermal_diffusivity_mm2_per_s": 12, "isochoric_heat_capacity_MJ_per_m3_K": 2.67, "heat_carriers": {"median_free_path_nm": 140, "median_speed_km_per_s": 2.9, "median_lifetime_ps": 38, "percent_of_heat_capacity_that_carries_half_the_heat": 1.1}, "frequency_below_which_heat_is_carried_cm-1": {"50%": 66, "90%": 175}, "percent_of_heat_by_frequency_cm-1": {"0 to 25": 11, "25 to 50": 24, "50 to 75": 18, "75 to 100": 16, "100 to 125": 9, "125 to 150": 6, "150 to 175": 5, "175 to 200": 3, "200 to 225": 2, "over 225": 5}, "percent_of_heat_by_branch": {"1": 25, "2": 27, "3": 24, "4": 4, "5": 3, "6": 2, "7 to 30": 15}, "modes_that_carry_the_most_heat": [{"branch": 1, "at": "q = (1/7, 0, 0)", "equivalent_wavevectors": 2, "frequency_cm-1": 17, "speed_km_per_s": 2.5, "lifetime_ps": 1700, "percent_of_heat": 4.7}, {"branch": 3, "at": "q = (0, 0, 1/13)", "equivalent_wavevectors": 2, "frequency_cm-1": 44, "speed_km_per_s": 5.2, "lifetime_ps": 260, "percent_of_heat": 3.9}, {"branch": 2, "at": "q = (0, 0, 1/13)", "equivalent_wavevectors": 2, "frequency_cm-1": 20, "speed_km_per_s": 2.5, "lifetime_ps": 930, "percent_of_heat": 3.3}, {"branch": 3, "at": "q = (1/7, 0, 1/13)", "equivalent_wavevectors": 4, "frequency_cm-1": 54, "speed_km_per_s": 5.1, "lifetime_ps": 100, "percent_of_heat": 2.2}, {"branch": 2, "at": "q = (0, 1/5, 1/13)", "equivalent_wavevectors": 4, "frequency_cm-1": 31, "speed_km_per_s": 3.1, "lifetime_ps": 240, "percent_of_heat": 1.9}, {"branch": 3, "at": "q = (0, 1/5, 0)", "equivalent_wavevectors": 2, "frequency_cm-1": 38, "speed_km_per_s": 5.7, "lifetime_ps": 140, "percent_of_heat": 1.9}, {"branch": 1, "at": "q = (1/7, 1/5, 1/13)", "equivalent_wavevectors": 8, "frequency_cm-1": 34, "speed_km_per_s": 2.9, "lifetime_ps": 140, "percent_of_heat": 1.7}, {"branch": 2, "at": "q = (1/7, 1/5, 0)", "equivalent_wavevectors": 4, "frequency_cm-1": 28, "speed_km_per_s": 3.0, "lifetime_ps": 220, "percent_of_heat": 1.5}], "heat_capacity_weighted_anharmonic_linewidth_percent_of_frequency": 0.75, "cubic_forces_at_classical_thermal_displacements_percent_of_harmonic": 12, "four_phonon_percent_of_heat_carrying_phonons_scattering": 7, "tunnelling_percent_of_conductivity": 1}, "structure": {"cell": {"a": 7.153, "b": 10.042, "c": 3.185}, "sites": [["Mn", "2a", 0, 0, 0], ["Pt", "2b", 0.5, 0, 0], ["Pt", "4f", 0.25, 0.25, 0.5], ["O", "4j", 0, 0.1534, 0.5], ["O", "8p", 0.2102, 0.372, 0]], "relaxed_in": "r²SCAN+U (U = 1.7 eV on Mn)", "starting_structure": "a calculated one from the Materials Project"}, "ground_state": {"method": "r²SCAN+U", "program": "dft", "energy_above_hull_meV_per_atom": 0, "magnetic_order": "antiferromagnetic"}, "notes_on_the_results": {"notes": ["The conductivity would be 10% higher without four-phonon scattering, and 1% lower in the relaxation-time approximation.", "Our own correction for the longest sound waves, which phono3py's mesh samples poorly, gives 13% of the conductivity.", "By the fitted force constants, the lowest optical mode at Γ is 118 cm⁻¹, with 74% of its kinetic energy on Mn and 25% on Pt (24% on Pt2); and the lowest mode of the waves that double the cell, at the zone-boundary point q = (1, 0, 0) ≡ (0, 1, 0), is 53 cm⁻¹, moving the atoms mostly along c, with 84% of its kinetic energy on Pt (84% on Pt2) and 16% on O (12% on O2).", "A separate calculation of its harmonic spectrum, by frozen waves, found no imaginary mode at its own wavevectors."]}, "run_times": {"this_property": ["Drawing of randomly displaced supercells: 2 s on 4 vCPUs (AMD EPYC).", "r²SCAN+U single point, 68 runs (spin-polarised): from 66 s (60 atoms, 24 k-points) to 5.7 min (100 atoms, 36 k-points) on 16 vCPUs (AMD EPYC), summing to 2.8 h.", "PBEsol+U single point, 4 runs (20 atoms, spin-polarised): from 9 s (3×3×3 k-mesh, light settings) to 17 s (48 k-points) on 4 vCPUs (AMD EPYC), summing to 45 s.", "PBEsol+U single point, 2 runs (20 atoms, spin-polarised): 11 s (192 k-points) and 12 s (6×6×6 k-mesh) on 16 vCPUs (AMD EPYC).", "PBEsol+U search for the lowest filling of the orbitals, 2 runs (20 atoms, 16 k-points, spin-polarised, light settings): 9 to 10 s each on 4 vCPUs (AMD EPYC).", "PBEsol+U relaxation (20 atoms, 75 k-points, spin-polarised, 5 steps): 20 s on 16 vCPUs (AMD EPYC).", "PBEsol+U single point with band energies, 3 runs (20 atoms, 192 k-points, spin-polarised): from 12 s (bands at 10 k-points) to 25 s (bands at 103 k-points) on 16 vCPUs (AMD EPYC), summing to 53 s.", "PBEsol+U DFPT permittivity and Born charges with their ground state (20 atoms, 192 k-points, 8×8×8 k-mesh for the field's response in a reduced basis, spin-polarised): 6.3 min on 32 vCPUs (AMD EPYC).", "phono3py and FourPhonon, phonon Boltzmann transport with three-phonon scattering and randomly sampled four-phonon processes, after a fit of force constants to given forces (10 atoms, 910 three-phonon q-points): 4.1 min on 16 vCPUs (AMD EPYC).", "Together these used 49 vCPU-hours."]}}